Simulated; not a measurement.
{"film": "amorphous In–Ga–Zn oxide (In:Ga:Zn = 1:1:4)", "defect": "one added H", "series": "Added H atoms in amorphous In–Ga–Zn oxide (In:Ga:Zn = 1:1:4), from site to site", "method": "Plane-wave PAW DFT in our DFT code, at the one k-point (¼, ¼, ¼) and at the film's own fixed lattice. r²SCAN found the structures, with the middle of a smooth cutoff at 330 eV in the searches and then at 540 eV. HSE06, DD-PBE0 and HISS are single points at those structures, at 510 eV. DD-PBE0 has 1/ε∞ = 0.272 of exact exchange, by the film's calculated ε∞, and HISS is a double range-separated hybrid. An even number of electrons was relaxed without spin, and then tested for a lower magnetic state in r²SCAN, but in the hybrids only at saddles with a narrow gap. \"HSE06, relaxed\" is no single point, but has each structure converged again in HSE06. At each charge DFT relaxed starting structures about the site, and for a full shell that stayed there a learned potential proposed more. The lowest form at the site was taken, which needn't be the lowest in the cell. Where hops were searched, it then settled, step by step, into any lower minimum that it reaches with its electrons kept, either over less than 0.2 eV or, if that minimum is no hop away, by a way no higher than its lowest hop. Values are for the settled form unless they say otherwise. H was searched throughout one sphere, of radius 3.5 Å about an O, so its forms lie at different places. At +1 it's a hydroxyl. At −1 it was searched as H⁻ on metal, and separately as a hydroxyl beside two electrons that metals trap within 4.2 Å of the H, and a level takes the lower of those in each method unless it says otherwise. That second search mostly began by drawing two metals together as the O between them made way. It had no learned potential, hops or settling, so how fast its form arises is unknown, and charge 0 wasn't started from it. A formation energy has the Fermi level at the conduction edge, counts O from ½O₂ and H from ½H₂ at rest, and has Kumagai and Oba's correction for a charge's images. A level (q/q′) is the Fermi level at which those charges tie. Levels are counted from the same method's conduction edge in the perfect cell, with its atoms at rest, so a negative one is in the gap and a positive one in the band. That edge is at Γ, from a 2×2×2 mesh. Electrons that spread over more than a quarter of the atoms are the band's, and give no value. Atoms' shares and charges, lengths and harmonic wavenumbers are r²SCAN's. A free energy adds the ideal gas and three modes for each atom that comes or goes, and no other change in the film's vibrations or edges. To see whether the glass itself had relaxed, each full shell's form was undone, with any missing O put back in the best of up to 25 holes. A form one hop away wasn't, and may include such a gain. It's the end of one of the lowest few hops, and others may end lower. In, Ga and Zn count as bonded to O within 2.65, 2.35 and 2.5 Å, and to H within 2.45, 2.2 and 2.25. A bond to O is broken or made if it passes that by 0.15 Å on both sides. Coordinates are in Å from the O, the vacant site, the H or the middle of two H.", "film's_making": "The film is modelled by 6 cubic, periodic and stoichiometric cells of 156 atoms, with no surface and no hydrogen of their own. A learned potential cooled each from a melt, at 10 K/ps from 1,900 to 700 K, at no pressure. 2 more of this film's cells were dropped for beginning to crystallise. r²SCAN relaxed the cells to zero pressure, though a cube keeps a shear stress of about 1 GPa, and aged them: it put a vacancy (neutral, and +2) or a proton at each O, or a hydride beside each metal atom, relaxed, undid that and relaxed again, and kept any form that was over 0.04 eV lower with no O–O or metal–metal bond. A wider search can still find lower ones. A sputtered or ALD film isn't made so, and its structure may differ.", "known_errors": "At 34 sites r²SCAN's search was repeated with twice the effort and another seed. Of their 60 forms, 49 kept their energy within 0.05 eV. Seven came out lower, by up to 0.4 eV (about 30% of r²SCAN's gap), and four higher, by up to 0.75. Forms in five compositions were relaxed again in cells eight times as large, in r²SCAN at the lower cutoff and with no new search. Some bare vacancies then gave their electrons to the band, and fell by 0.4 to 1.5 eV (30% of r²SCAN's gap or more), so the small cell can hold forms that a film wouldn't. They were all three neutral ones whose filled level lay within 0.3 eV of the conduction edge, three of 13 from there to 0.7, and seven of nine at +1 within 0.6, but none of 13 deeper forms. With electrons kept at the defect, 39 levels moved by 0.05 eV (root mean square; 4% of that gap), and 81 formation energies by 0.06, but 20 others, in which more than five atoms move over 0.5 Å, by 0.18 (15%). At the same structures, 16 r²SCAN levels differed in VASP by 0.04 eV, and 40 formation energies by 0.07 (root mean squares; 3 and 5% of the gap). From each method's conduction edge, 29 levels lay on average 0.57 eV higher in r²SCAN than in the RPA with G₀W₀'s edge, and 0.40 higher in HSE06 (19 and 14% of G₀W₀'s gap). DD-PBE0's and HISS's differed from the RPA's by 2 and 5% of it (root mean squares), though their gaps are 17% wider. Those tests were made before the hydroxyl was searched at −1. With about twice the starts its energy stayed within 0.05 eV at 17 of 24 sites, fell at six, by up to 0.3 eV (about 25% of r²SCAN's gap), and rose at one, by 0.4. A site then also starts from the whole cell's other minima, which lowered about one in eight, by a median of 0.3 eV and up to 1.2. Others may be missed by as much. In cells eight times as large, 20 forms with two electrons trapped beside one H were relaxed again too. Five of the nine whose filled level lay over r²SCAN's conduction edge or within 0.3 eV of it gave them to the band, but none of 11 deeper ones. With their electrons kept, their levels moved by 0.05 eV (root mean square; 3% of r²SCAN's gap). With the hydroxyl, 13 r²SCAN levels differed in VASP by 0.02 eV (2% of the gap), and 11 lay on average 0.57 eV over the RPA's, HSE06's 0.36 over, DD-PBE0's 0.04 under and HISS's 0.06 over (19, 12, 1 and 2% of G₀W₀'s gap). The correction for images puts its whole charge at the H, which by a model of two point charges lowers its level by about 0.02 eV.", "lab_check": "We found no measured thermodynamic level or formation energy of this defect in an amorphous film, so those and their trends with composition are unchecked. r²SCAN and HSE06 make H a shallow donor in crystalline ZnO, In₂O₃ and β-Ga₂O₃, as H or muonium is observed to be, while DD-PBE0 and HISS put its (+1/−1) level 0.3 eV under β-Ga₂O₃'s conduction edge. In dense amorphous InGaZnO₄ each method makes the lowest H⁺ stabler than the lowest H⁻ up to the conduction edge, in all eight cells, and in HSE06 no neutral atom was stable at any of 58 sites, as measured carriers and muons imply. A hydroxyl beside two trapped electrons, which was searched after that check, is stabler than the cell's lowest H⁺ at the edge in one of them in DD-PBE0 and HISS, and in none in r²SCAN or HSE06. With no bar set, H⁻'s filled level there (at the 50 or so sites where it stood out from the valence band) was on average 27% shallower in HSE06 than a measured state that grows with H but may be OH's, and 3 to 6% deeper in HISS and DD-PBE0. Five of hydrogen's harmonic wavenumbers in crystalline ZnO and In₂O₃ were 5.3% from measured ones in r²SCAN (root mean square, with the stretches' anharmonicity taken out), which just misses our bar of 5%. HSE06's gap of amorphous InGaZnO₄ is 21% under measured ones, and DD-PBE0's and HISS's are 8 to 9% over.", "cell": {"atoms": "In12 Ga12 Zn48 O84", "side_Å": 12.49, "film's_density_g/cm³": 5.7}, "site": "cell 1, site 131, an O that was chosen at random, apart from its cell's others", "cell's_gap_eV": {"r²SCAN": 1.2, "HSE06": 2.38, "DD-PBE0": 3.29, "HISS": 3.28, "HSE06, relaxed": 2.43}, "calculated_static_permittivity_in_the_correction": 12.2, "charges": [{"charge": "+1", "starting_structures": "57, of which 19 went to another place or bonding", "hydrogen_is": "a hydroxyl", "hydrogen": [{"nearest_O_Å": 0.974, "next_O_Å": 2.07, "between_those_O_Å": 2.69, "nearest_O's_metals": "Zn at 2.01 Å (4 O), Zn at 2.09 Å (5 O), In at 2.21 Å (6 O)", "Bader_charge_e": 0.59}], "from_the_chosen_site_Å": 3.37, "film's_change": {"furthest_move": "O by 0.77 Å", "move_over_0.5_Å": "1 O", "bonds_broken": "2 Zn–O", "bonds_made": "2 Zn–O"}, "atoms_within_3.5_Å_xyz": "H 0.00 0.00 0.00; O 0.76 0.38 0.48; O -0.28 0.41 -2.01; O -0.16 -2.27 0.24; Zn 1.56 1.00 -1.36; Zn 0.07 1.66 1.86; Zn -2.02 -1.54 0.18; O -2.53 0.32 -0.13; In 1.71 -1.47 1.23; Ga -1.86 1.18 -1.64; O -0.33 0.40 3.34; O -1.54 2.70 1.43; O 2.39 -2.41 -0.60", "H's_wavenumbers_cm⁻¹": [3584, 908, 802], "formation_energy_eV": {"r²SCAN": -0.67, "HSE06": -0.45, "DD-PBE0": -0.07, "HISS": -0.1, "HSE06, relaxed": -0.43}, "of_which_the_images'_correction_in_r²SCAN_eV": 0.11, "to_add_for_a_free_energy_eV": {"for its H, against 0.05 bar of H₂": {"100 °C": 0.44, "250 °C": 0.57}}}, {"charge": "0", "searched_without": "any start from the hydroxyl beside trapped electrons, which with one electron may be a form too, and the lowest", "starting_structures": "2, of which 2 gave electrons to the conduction band", "no_form": "r²SCAN found none here, and the hybrids weren't tried."}, {"charge": "−1", "searched_as": "H⁻ on metal", "starting_structures": "45, of which 3 went to another place or bonding and 6 gave electrons to the conduction band", "hydrogen_is": "H on metal", "hydrogen": [{"nearest_O_Å": 2.444, "its_metals": "Zn at 1.66 Å (3 O), Zn at 1.83 Å (4 O)", "Bader_charge_e": -0.44}], "from_the_chosen_site_Å": 3.35, "film's_change": {"furthest_move": "O by 1.00 Å", "move_over_0.5_Å": "1 O", "bonds_broken": "1 Zn–O"}, "atoms_within_3.5_Å_xyz": "H 0.00 0.00 0.00; Zn 0.24 0.30 -1.61; Zn -1.74 0.57 0.00; Zn -0.79 -2.25 0.48; O -0.02 -1.39 2.01; Zn 1.49 2.14 0.25; Zn 1.70 -0.50 1.94; O -1.15 1.76 -1.60; O -2.22 -1.41 -0.64; O 1.98 1.29 -1.43; O -1.68 1.41 1.79; O 1.93 1.43 1.99; O 0.80 -1.08 -2.83; Zn -0.95 -0.07 2.99; O 0.65 -3.06 -0.72; O 3.14 -1.05 0.61", "H's_wavenumbers_cm⁻¹": [1468, 959, 586], "highest_filled_Kohn–Sham_level_with_over_8%_on_H,_where_near_or_over_the_valence_edge_eV": {"r²SCAN": -0.82, "HSE06": -1.81, "DD-PBE0": -2.69, "HISS": -2.6, "HSE06, relaxed": -1.8}, "formation_energy_eV": {"r²SCAN": 1.03, "HSE06": 0.89, "DD-PBE0": 0.5, "HISS": 0.56, "HSE06, relaxed": 0.87}, "of_which_the_images'_correction_in_r²SCAN_eV": 0.11, "to_add_for_a_free_energy_eV": {"for its H, against 0.05 bar of H₂": {"100 °C": 0.3, "250 °C": 0.42}}}, {"charge": "−1", "searched_as": "a hydroxyl beside two trapped electrons", "starting_structures": "95, of which 64 gave electrons to the conduction band, 7 went to another place or bonding and 2 trapped their charge elsewhere in the film", "hydrogen_is": "a hydroxyl", "hydrogen": [{"nearest_O_Å": 0.984, "next_O_Å": 1.81, "between_those_O_Å": 2.58, "nearest_O's_metals": "Zn at 2.20 Å (6 O), In at 2.22 Å (5 O), Zn at 2.30 Å (4 O), In at 2.53 Å (5 O)", "Bader_charge_e": 0.59}], "trapped_electrons": {"of_the_highest_filled_level": "In with 4 O has 16% (and gains 0.50 e), In with 5 O has 15% (and gains 0.43 e)", "closest_of_those_metals": "In–In at 2.90 Å, against 3.31 in the perfect film"}, "from_the_chosen_site_Å": 1.36, "film's_change": {"furthest_move": "Zn by 1.29 Å", "move_over_0.5_Å": "2 Zn and 3 O", "bonds_broken": "3 In–O and 1 Zn–O", "bonds_made": "3 Zn–O"}, "atoms_within_3.5_Å_xyz": "H 0.00 0.00 0.00; O 0.24 -0.92 -0.27; O -1.47 1.02 -0.27; Zn -2.05 -0.77 -0.42; Zn 2.33 -1.24 0.34; In 0.97 -0.85 -2.37; Zn -0.68 2.11 -1.62; O 2.50 1.03 -0.64; Zn 1.98 1.74 1.06; O 2.05 -0.09 1.96; O 0.58 1.15 -2.84; In -0.56 -2.96 1.00; Zn -2.58 1.62 1.16; O -2.57 -1.73 1.20; O 0.57 2.59 2.05; O -0.52 -1.89 2.87", "H's_wavenumbers_cm⁻¹": [3375, 962, 822], "trapped_electrons'_Kohn–Sham_level_eV": {"r²SCAN": 0.16, "HSE06": -0.31, "DD-PBE0": -1.08, "HISS": -0.68, "HSE06, relaxed": -0.51}, "formation_energy_eV": {"r²SCAN": 1.29, "HSE06": 1.11, "DD-PBE0": 0.75, "HISS": 0.93, "HSE06, relaxed": 1.06}, "of_which_the_images'_correction_in_r²SCAN_eV": 0.11, "to_add_for_a_free_energy_eV": {"for its H, against 0.05 bar of H₂": {"100 °C": 0.44}}, "relaxed_at_+1,_in_r²SCAN_at_the_lower_cutoff": {"over_the_form_given_at_+1_eV": 0.84, "film's_furthest_atom_from_its_first_place_Å": 0.46}}], "level_(+1/−1)_from_the_conduction_edge_eV": {"r²SCAN": 0.85, "HSE06": 0.67, "DD-PBE0": 0.28, "HISS": 0.33, "HSE06, relaxed": 0.65}, "that_level_with_each_form_at_−1_eV": {"searched as H⁻ on metal": {"r²SCAN": 0.85, "HSE06": 0.67, "DD-PBE0": 0.28, "HISS": 0.33, "HSE06, relaxed": 0.65}, "searched as a hydroxyl beside two trapped electrons": {"r²SCAN": 0.98, "HSE06": 0.78, "DD-PBE0": 0.41, "HISS": 0.51, "HSE06, relaxed": 0.74}}, "stable_charge_at_the_conduction_edge,_before_any_hop": {"r²SCAN": "+1", "HSE06": "+1", "DD-PBE0": "+1", "HISS": "+1", "HSE06, relaxed": "+1"}, "those_methods_agree_on_it": true, "notes": ["In the second form at −1, in r²SCAN, the highest filled level lies over the conduction edge or within 0.3 eV of it, so in a larger cell the band may take its electrons."], "note_on_the_runs": "A run of rough relaxations has up to four, with the time of all and the steps of the longest.", "run_times": ["rough r²SCAN relaxations of a search, in our DFT code, 31 runs (156 to 157 atoms): 60 to 424 s each on 8 vCPUs (AMD EPYC, Intel Xeon).", "relaxations with a learned potential, and not DFT, 2 runs (157 atoms): 5 to 6 s each on one shared H100.", "r²SCAN relaxation and single point, in our DFT code, 3 runs (157 atoms): 219 to 348 s each on 8 vCPUs (AMD EPYC, Intel Xeon).", "single points in HSE06, DD-PBE0, HISS, with the search for lower states, in our DFT code, 3 runs (156 to 157 atoms): 35 to 46 s each on one H200.", "HSE06 relaxation and single point, in our DFT code, 3 runs (156 to 157 atoms): 19 to 36 s each on one H200.", "r²SCAN force constants by finite differences, in our DFT code, 3 runs (157 atoms): 223 to 908 s each on 8 vCPUs (AMD EPYC, Intel Xeon).", "the molecule H₂ in each method, in our DFT code (2 atoms): 51 s on one H200.", "rough r²SCAN relaxations of a search, in our DFT code, 26 runs (156 to 157 atoms): 114 to 1,881 s each on 4 vCPUs (AMD EPYC, Intel Xeon).", "single points in HSE06, DD-PBE0, HISS, with the search for lower states, in our DFT code (157 atoms): 39 s on one H100.", "HSE06 relaxation and single point, in our DFT code (157 atoms): 23 s on one H100.", "rough r²SCAN relaxations of a search, in our DFT code (156 atoms): 11 s on one H200.", "r²SCAN relaxation and single point, in our DFT code (156 atoms): 15 s on one H200.", "single points in r²SCAN, HSE06, DD-PBE0, HISS, with the search for lower states, in our DFT code (156 atoms): 98 s on one H200.", "single points in HSE06, with the search for lower states, in our DFT code (156 atoms): 32 s on one H200."]}